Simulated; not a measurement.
{"material": "amorphous Ge₃₅Sb₂₆Se₃₉", "nominal_atomic_percent": {"Ge": 35.0, "Sb": 26.0, "Se": 39.0}, "how_its_cells_were_made": "A learned potential (a NEP) cooled 6 melts of about 100 atoms (starting temperature 1200 K) at 0.7 K/ps, under 0.3 GPa, and another, PET-MAD, annealed them. VASP, in r²SCAN+rVV10 without spin, then relaxed each glass's atoms and volume at 0 K. The melts were cooled under a load, which was chosen to bring six trial glasses near their measured densities. So fast a quench leaves more disorder than a real glass has, and the composition may really crystallise or unmix.", "cells": 6, "density": {"method": "The volume that VASP's r²SCAN+rVV10 gave after the learned potential's quench.", "known_error": "It was about 4% under the measured density in 32 chalcogenide glasses and films.", "g_per_cm3": 5.2}, "thermal_conductivity": {"method": "Calculated by the harmonic theory of Allen and Feldman, in r²SCAN+rVV10 without spin, by our plane-wave PAW DFT code. That relaxed each cell's atoms again at its volume, to 0.003 eV/Å, and found its force constants by perturbation theory, at 300 eV and Γ. They were interpolated to 4×4×4 wavevectors, with the long-ranged forces of the Born charges. Those forces are left out in cells 3, 4 and 6, and the levels there are smeared by 0.05 eV. A mode's diffusivity sums its couplings to the others by the heat flux, and we gave that sum's delta function a Gaussian's standard deviation of 0.38 to 0.4 meV, which is four spacings of the lower half of the modes. The modes have Bose–Einstein statistics, and the structure is frozen at every temperature. Anharmonicity, the long free paths of sound waves, any electrons' heat and a film's interfaces are left out.", "known_error": "It usually reads low, and it failed its check on changes. For about 35 chalcogenide glasses and films at room temperature, it gave a median of about 0.75 of the measured value, and 0.6 to 1.15 for eight in ten. Most bulk selenides read about 0.7, as did Ge₂Sb₂Te₅, the best-measured film, while one laboratory's films and two Te-rich glasses mostly read high. It followed the changes among bulk Ge–Ga–Se glasses, but among like tellurides it did worse than assuming none. Other temperatures are unchecked, and many such glasses soften or crystallise below 600 K.", "numerical_tests": "In tests on about ten chalcogenide cells, another k-point moved the value at 300 K by up to 4%, and the recommended 500 eV by about 1% at most. Leaving out the Born charges' forces lowered it by 2 to 6%. VASP's force constants, with our own sum, gave 7% more in one cell. Twice the atoms moved GeSe₂'s by −1 ± 3%.", "cautions": ["Some of these results are doubtful; see the notes after them."], "at_300_k_w_per_m_k": 0.181, "its_standard_error_over_the_cells": 0.004, "by_cell_at_300_k_w_per_m_k": {"1": 0.189, "2": 0.181, "3": 0.161, "4": 0.191, "5": 0.178, "6": 0.185}, "thermal_diffusivity_at_300_k_mm2_per_s": 0.128, "by_temperature_w_per_m_k": {"100 K": 0.165, "150 K": 0.174, "200 K": 0.178, "250 K": 0.18, "300 K": 0.181, "400 K": 0.182, "500 K": 0.183, "600 K": 0.183}, "notes_on_the_results": {"cautions": ["In cell 6, some interpolated modes away from Γ are imaginary, and are left out.", "In cell 6, halving or doubling the Gaussian changes the value at 300 K by 19%.", "In cell 6, halving or doubling the Gaussian changes the value at 100 K by 22%.", "Cell 6: Its response to a field was very uneven, or off by over 10% by the program's estimate, so it was run again without the field."]}}, "minimum_thermal_conductivity": {"method": "Cahill and Pohl's formula, for comparison, with the speeds of sound from Voigt's averages of VASP's r²SCAN+rVV10 elastic constants. For those a learned potential proposed how the ions follow a strain.", "known_error": "It reads high. For about 35 chalcogenides, the value at 300 K was a median 1.3 times the measured one, and 1.1 to 2.1 for eight in ten. Such cells' Young's moduli average about 14% under the measured ones, so the speeds are probably a little low.", "longitudinal_and_transverse_speeds_km_per_s": [2.81, 1.58], "at_300_k_w_per_m_k": 0.35, "at_high_temperature_w_per_m_k": 0.36}, "thermodynamics": {"method": "Our harmonic sums over the same r²SCAN+rVV10 modes of our DFT code, at constant volume.", "known_error": "They weren't checked against measurements. They leave out anharmonicity, expansion, the glass transition and the configurational entropy.", "heat_capacity_j_per_g_k": {"100 K": 0.205, "150 K": 0.241, "200 K": 0.258, "250 K": 0.266, "300 K": 0.271, "400 K": 0.277, "500 K": 0.279, "600 K": 0.281}, "vibrational_entropy_at_300_k_j_per_k_and_mole_of_atoms": 41.5, "zero_point_energy_mev_per_atom": 25.0}, "vibrations": {"method": "Our sums over the same harmonic r²SCAN+rVV10 modes and Allen–Feldman diffusivities of our DFT code, with the cells pooled. A participation ratio is 1 where all atoms share a mode's energy equally.", "known_error": "They weren't checked against measurements. In four cells of various glasses, VASP's wavenumbers agreed within about 5 cm⁻¹ (root mean square). So small a cell describes the lowest band poorly, and overstates a localised mode's participation ratio.", "columns": ["per cent of the modes", "their mean diffusivity in mm²/s", "per cent of the conductivity at 300 K", "their mean participation ratio at Γ", "per cent of the infrared intensity at Γ, by the Born charges of cells 1, 2 and 5"], "by_wavenumber_per_cm": {"0 to 20": [1.2, 0.905, 8.8, 0.4, 0.1], "20 to 40": [7.4, 0.34, 20.4, 0.44, 2.0], "40 to 60": [11.4, 0.249, 23.1, 0.48, 4.2], "60 to 80": [12.4, 0.189, 19.1, 0.48, 5.4], "80 to 100": [11.3, 0.137, 12.5, 0.44, 8.1], "100 to 120": [7.0, 0.088, 4.9, 0.35, 5.8], "120 to 140": [5.1, 0.056, 2.2, 0.22, 8.4], "140 to 160": [6.8, 0.046, 2.5, 0.22, 8.4], "160 to 180": [6.2, 0.04, 1.9, 0.19, 10.2], "180 to 200": [6.7, 0.031, 1.6, 0.16, 11.2], "200 to 220": [6.5, 0.022, 1.1, 0.12, 8.6], "220 to 240": [5.2, 0.02, 0.8, 0.11, 10.5], "240 to 260": [5.7, 0.016, 0.7, 0.11, 7.4], "260 to 280": [4.6, 0.014, 0.4, 0.09, 6.2], "280 to 300": [2.1, 0.005, 0.1, 0.05, 2.4], "300 to 320": [0.3, 0.001, 0.0, 0.03, 0.6], "320 to 340": [0.1, 0.001, 0.0, 0.02, 0.4]}}, "dielectric_response": {"method": "Perturbation theory in r²SCAN+rVV10 by our DFT code, on one shifted k-point, with the ions' part from the harmonic modes at Γ. One soft mode can dominate that part in a cell, so these are medians over cells 1, 2 and 5.", "known_error": "These weren't checked against measurements, and defect levels in a quenched cell's gap can inflate them. In 99 chalcogenide cells the electronic constant was a median 6% above that of a method in VASP, and the static one 9%. In cells 1, 2 and 5, the program warned that the k-points may be too few for this response.", "electronic_dielectric_constant": 15.8, "static_dielectric_constant": 28.5, "mean_born_charges_e": {"Ge": 1.57, "Sb": 1.23, "Se": -2.18}}, "run_times": ["r²SCAN+rVV10 relaxation, perturbation theory with a field and Allen–Feldman sums in our DFT code, 4 runs (100 atoms): 1,017 to 1,116 s each on 16 vCPUs (AMD EPYC).", "r²SCAN+rVV10 relaxation, perturbation theory and Allen–Feldman sums in our DFT code, 3 runs (100 atoms): 792 to 871 s each on 16 vCPUs (AMD EPYC)."]}